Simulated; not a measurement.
{"formula": "LiBaSbSe3", "space_group": "Pbam", "property": "effective masses", "method": {"name": "r²SCAN+rVV10 without spin–orbit coupling or phonons, as the bare bands' conductivity masses, averaged over each edge's carriers at 300 K", "program": "The DFT code and BoltzTraP2 26.3.1", "known_error": "In our tests against HSE06 with spin–orbit coupling, r²SCAN's mean masses were 8% off for the electrons of 12 semiconductors and 13% off for the holes of nine, which were mostly too light."}, "notes": ["A carrier's mass is the harmonic mean over directions.", "The distance to the next band is the least at one k-point, among the states within 0.1 eV of the edge.", "Spin–orbit coupling on its heavy atoms can change the masses markedly.", "Coordinates of k are in the reciprocal axes of the conventional cell.", "The remaining notes are on the crystal's structure and ground state.", "The gap in r²SCAN+rVV10 is typically 20 to 30% too narrow, by our tests."], "structure": {"cell": {"a": 12.152, "b": 12.715, "c": 9.096}, "sites": [["Li", "8i", 0.2327, 0.1842, 0.2448], ["Ba", "4g", 0.0068, 0.334, 0], ["Ba", "4h", 0.1713, 0.9808, 0.5], ["Sb", "4g", 0.2023, 0.9648, 0], ["Sb", "4h", 0.0019, 0.7157, 0.5], ["Se", "4g", 0.2357, 0.765, 0], ["Se", "4h", 0.2146, 0.7288, 0.5], ["Se", "8i", 0.0223, 0.1523, 0.2858], ["Se", "8i", 0.1607, 0.5051, 0.2096]], "relaxed_in": "r²SCAN+rVV10", "starting_structure": "a measured one from the Crystallography Open Database"}, "values": {"electron_mass_mₑ": 0.5, "electron_masses_by_direction_mₑ": {"along c": 0.35, "along b": 0.39, "along a": 1.7}, "electron_density_of_states_mass_mₑ": 0.74, "effective_density_of_conduction_states_at_300_K_per_cm3": 1.6e+19, "conduction_bottom_at": "Γ", "distance_to_the_next_conduction_band_eV": 0.1, "hole_mass_mₑ": 2.2, "hole_masses_by_direction_mₑ": {"along b": 1.2, "along a": 1.9, "along c": 36}, "hole_density_of_states_mass_mₑ": 3.3, "effective_density_of_valence_states_at_300_K_per_cm3": 1.5e+20, "valence_top_at": "near k = (0, 0, 0.22)", "distance_to_the_next_valence_band_eV": 0.0}, "ground_state": {"method": "r²SCAN+rVV10", "program": "dft", "energy_above_hull_meV_per_atom": 0, "magnetic_order": "none"}, "notes_on_the_results": {"notes": ["The valence band comes within 0.02 eV of its top at Γ too."]}, "run_times": {"this_property": ["r²SCAN+rVV10 single point with band energies, 6 runs (48 atoms, 8 k-points): from 44 s (bands at 16 k-points) to 10 min (bands at 320 k-points) on 16 vCPUs (Intel Xeon), summing to 32 min.", "BoltzTraP2, band interpolation and Boltzmann transport (48 atoms, 15 bands, 451 irreducible k-points): 8 s on 4 vCPUs (AMD EPYC).", "Together these used 8.4 vCPU-hours."]}}